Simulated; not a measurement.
{"formula": "TbVO3", "space_group": "Pnma", "property": "Bader charges", "method": {"name": "r²SCAN+U (U = 1 eV on V), with Bader's analysis of the density", "program": "our DFT code", "known_error": "In our tests on ten compounds of lanthanides with 4f in the core, our DFT code's charge on the lanthanide was 0.03 to 0.08 e higher than VASP's, and no other element's differed by more."}, "notes": ["A Bader charge is not an oxidation state: in a salt it's usually smaller, and in an alloy it also counts how the atoms share the space.", "Our own script averages the atoms' charges, and gives any maximum of the density on a bond between two like atoms of a non-metal or metalloid to those atoms.", "The remaining notes are on the crystal's structure and ground state.", "Tb is calculated as trivalent, with its 4f electrons held in the core, so their moment and levels are left out. Its PAW file is pslibrary's, regenerated with an added f projector that was set by agreement with VASP.", "Tb's filled 4f level can really lie above the anions' bands, and narrow the gap greatly.", "In our tests on oxides, the gap in r²SCAN with a U missed measured ones by 0.5 eV on average, and was about as often too wide as too narrow.", "r²SCAN+U can choose the wrong magnetic order, or give one to a crystal that really has none."], "caution": "The crystal's structure or ground state is in some doubt; see the notes after the results.", "values": {"mean_charges_e": {"Tb": 2.18, "V": 1.92, "O": -1.37}, "mean_basin_volumes_Å3": {"Tb": 13.3, "V": 7.7, "O": 11.9}}, "structure": {"cell": {"a": 5.693, "b": 7.547, "c": 5.284}, "sites": [["Tb", "4c", 0.0708, 0.25, 0.4807], ["V", "4a", 0, 0, 0], ["O", "4c", 0.4587, 0.25, 0.6113], ["O", "8d", 0.1901, 0.5554, 0.6962]], "relaxed_in": "r²SCAN+U (U = 1 eV on V)", "starting_structure": "a calculated one from the Materials Project"}, "ground_state": {"method": "r²SCAN+U", "program": "our DFT code", "energy_above_hull_meV_per_atom": 0, "magnetic_order_without_4f_moments": "ferromagnetic", "kind_of_order_is_decided_in_this_method": false}, "notes_on_the_results": {"notes": ["The remaining notes are on the crystal's structure and ground state.", "The magnetic order is undecided, since the lowest states are too close to rank with confidence.", "The gap depends on the order: in r²SCAN+U and on the same k-points, another state, with opposed spins and no net moment, has a gap that is 0.17 eV wider."]}, "run_times": {"this_property": ["Our DFT code, r²SCAN+U single point with Bader charges (20 atoms, 192 k-points, spin-polarised): 41 s on 16 vCPUs (AMD EPYC)."]}}